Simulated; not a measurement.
{"formula": "Sc2Ni4Pd2B", "space_group": "P4/mmm", "property": "plasma frequency and Fermi velocity", "method": {"name": "r²SCAN", "program": "The DFT code and BoltzTraP2 26.3.1", "known_error": "In our tests on 28 metals, its plasma frequencies missed the measured ones by 13% in the median and were mostly too high, most of all in the magnets Fe and FeSn, at 1.7 and 2.6 times the measured."}, "notes": ["BoltzTraP2 interpolated the bands from 175 irreducible k-points. The sums over the Fermi surface are at 300 K, without spin–orbit coupling. The plasma frequency is Drude's, unscreened. All electrons are taken to have one mean free path λ, which isn't calculated. Correlations that make electrons heavier are left out."], "structure": {"cell": {"a": 3.927, "c": 7.504}, "sites": [["Sc", "2g", 0, 0, 0.2546], ["Ni", "2e", 0, 0.5, 0.5], ["Ni", "2h", 0.5, 0.5, 0.2459], ["Pd", "2f", 0, 0.5, 0], ["B", "1d", 0.5, 0.5, 0.5]], "relaxed_in": "r²SCAN", "starting_structure": "a calculated one, made by putting other elements into a structure from the Materials Project or the Crystallography Open Database and relaxing it with the learned potential PET-OMat"}, "values": {"plasma_frequency_eV": 2.79, "rms_fermi_velocity_1e5_m_per_s": 2.63, "resistivity_times_mean_free_path_1e-16_ohm_m2": 18.3, "lowest_plasma_frequency_eV": 1.82, "highest_plasma_frequency_eV": 3.17, "resistivity_times_mean_free_path_along_best_axis_1e-16_ohm_m2": 14.5, "resistivity_times_mean_free_path_along_worst_axis_1e-16_ohm_m2": 39.5}, "ground_state": {"method": "r²SCAN", "program": "dft", "energy_above_hull_meV_per_atom": 29, "magnetic_order": "none"}, "notes_on_the_results": {"notes": ["The plasma frequency is 3.17 eV in the ab plane and 1.82 along c, with a root mean square of 2.79. On their own k-mesh, these sums have 0.55 states per eV and atom at the Fermi level.", "The resistivity times λ is 14.5 × 10⁻¹⁶ Ω m² in the ab plane and 39.5 along c, with a harmonic mean of 18.3."]}, "run_times": {"this_property": ["r²SCAN single point with band energies, 2 runs (9 atoms, 384 k-points): 16 s (bands at 72 k-points) and 18 s (bands at 175 k-points) on 4 vCPUs (AMD EPYC).", "r²SCAN single point with band energies (9 atoms, 384 k-points, bands at 320 k-points): 13 s on 16 vCPUs (AMD EPYC).", "BoltzTraP2, band interpolation and Boltzmann transport, 2 runs (9 atoms, 5 bands): 3 s (72 irreducible k-points) and 3 s (175 irreducible k-points) on 4 vCPUs (AMD EPYC).", "Together these used 6.1 vCPU-minutes."]}}